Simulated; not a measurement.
{"formula": "Ba2ZnO2F2", "space_group": "I4/mmm", "property": "relaxed structure and formation energy", "method": {"name": "r²SCAN", "program": "dft", "known_error": "On oxides and halides in our tests, it missed measured formation enthalpies by 0.07 eV per atom and volumes by 1% on average. Its competing phases and elements may have used any of our builds. Put on one zero, their energies agreed within 0.13 meV per atom in nine of ten, but about one magnetic run in fifty ended in another state."}, "notes": ["A learned potential took the relaxation's first steps, and DFT finished it. No distortion of lower symmetry was looked for, except any that an order of spins or orbitals brings, so the crystal may be unstable against one.", "The hull is built from a list of measured and predicted phases of these elements, in the same method. Most of those were relaxed by a learned potential and then loosely by DFT, which in a few left the potential's cell as it was.", "The formation energy is relative to bcc Ba, hcp Zn, O₂ molecules and F₂ molecules.", "Our list of phases has no other structure of this formula, so none was compared.", "The gap of an oxide of Zn, Cd, In or tetravalent Sn in r²SCAN is often half the real one."], "structure": {"cell": {"a": 4.046, "c": 14.025}, "sites": [["Ba", "4e", 0, 0, 0.3725], ["Zn", "2a", 0, 0, 0], ["O", "4c", 0, 0.5, 0], ["F", "4e", 0, 0, 0.1774]], "relaxed_in": "r²SCAN", "before_relaxation": {"source": "a calculated one from the Alexandria database", "space_group": "I4/mmm", "cell": {"a": 4.106, "c": 14.279}, "sites": [["Ba", "4e", 0, 0, 0.3728], ["Zn", "2a", 0, 0, 0], ["O", "4c", 0, 0.5, 0], ["F", "4e", 0, 0, 0.1794]]}}, "values": {"formation_energy_eV_per_atom": -3.02, "energy_above_hull_meV_per_atom": 66, "cohesive_energy_eV_per_atom": 4.88, "band_gap_eV": 1.92, "gap_is_direct": false, "least_direct_gap_eV": 3.1, "density_g_per_cm3": 5.93, "volume_Å3_per_atom": 16.4, "magnetic_order": "none", "dimensions_of_bonding": 3, "is_polar": false, "nearest_neighbours_Å": {"Zn–O": 2.02, "Zn–F": 2.49, "Ba–O": 2.7}, "neighbours": {"Ba": "4 O at 2.70 Å and 5 F (1 at 2.74 and 4 at 2.95 Å)", "Zn": "4 O at 2.02 Å and 2 F at 2.49 Å", "O": "2 Zn at 2.02 Å (180° apart) and 4 Ba at 2.70 Å", "F": "1 Zn at 2.49 Å and 5 Ba (1 at 2.74 and 4 at 2.95 Å)"}, "shortest_distances_of_other_pairs_Å": {"Ba–Zn": 3.37, "Ba–Ba": 3.58}, "lowest_mixture_of_other_formulas": [{"formula": "BaZnO2", "space_group": "P3_121", "share_of_atoms": 0.571, "formation_energy_eV_per_atom": -2.263, "structure_is_from": "the Materials Project"}, {"formula": "BaF2", "space_group": "Fm-3m", "share_of_atoms": 0.429, "formation_energy_eV_per_atom": -4.183, "structure_is_from": "the Materials Project"}], "energy_above_that_mixture_meV_per_atom": 66}, "notes_on_the_results": {"notes": ["Through its 4 O and 5 F, Ba shares faces with 5 Ba and 4 Zn, edges with 4 Ba, and corners with 8 Ba and 1 Zn. Through its 4 O and 2 F, Zn shares faces with 8 Ba, and corners with 2 Ba and 4 Zn (Zn–O–Zn 180°).", "No moments survive from a start with parallel spins.", "The band gap is indirect, from the zone-boundary point k = (0.5, 0.5, 0) to Γ. The least direct gap lies at the zone-boundary point k = (0.5, 0.5, 0.5). Here k is in the reciprocal axes of the conventional cell."]}, "run_times": {"relaxation_and_ground_state": ["The learned potential PET-MAD, first guess at the structure, which DFT may not use (7 atoms): 14 s on 4 vCPUs (AMD EPYC).", "r²SCAN single point, 2 runs (7 atoms): 8 s (72 k-points, spin-polarised) and 8 s (400 k-points) on 4 vCPUs (AMD EPYC).", "r²SCAN relaxation (7 atoms, 72 k-points, 5 steps): 10 s on 4 vCPUs (AMD EPYC).", "r²SCAN single point with band energies, 2 runs (7 atoms, 72 k-points): 6 s (bands at 10 k-points) and 11 s (bands at 54 k-points) on 4 vCPUs (AMD EPYC).", "Together these used 3.8 vCPU-minutes."]}}